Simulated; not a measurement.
{"material": "amorphous Si₅₃B₄₇ oxynitride with 25% N", "nominal_atomic_percent": {"B": 18.3, "N": 15.27, "O": 45.8, "Si": 20.63}, "how_its_cells_were_made": "The learned potential PET-MAD-S 1.6 cooled 6 melts of about 101 atoms (starting temperature 3900 to 4500 K) at 110 to 120 K/ps, with its pressure corrected to DFT's, to 45% of their starting temperature, and then to 300 K in a few ps. VASP, in r²SCAN+rVV10 without spin, then relaxed each glass's atoms and volume at 0 K. Springs kept the hot anions from pairing. So fast a quench leaves more disorder than a real glass has, and the composition may really crystallise or unmix.", "caution": "Some of these results are doubtful; see the notes after them.", "cell": "Number 3 of 6. One cell's values scatter about the glass's.", "atoms_in_the_cell": {"B": 19, "N": 15, "O": 46, "Si": 20}, "structure": {"method": "A learned potential's quench, last relaxed in r²SCAN+rVV10 by our DFT code.", "cubic_cell_side_angstrom": 11.282, "positions_angstrom": {"B": [[8.96, 2.81, 8.3], [8.34, 0.39, 7.99], [9.01, 1.37, 1.03], [1.15, 4.24, 3.51], [4.31, 8.98, 1.91], [4.27, 0.39, 1.68], [3.19, 9.58, 0.49], [10.67, 10.92, 1.74], [0.67, 1.17, 5.67], [3.57, 5.83, 1.5], [4.42, 2.97, 5.92], [1.21, 3.66, 5.97], [0.63, 9.09, 2.37], [11.16, 4.1, 7.79], [8.44, 3.87, 0.84], [3.11, 2.13, 0.26], [6.71, 7.6, 6.43], [5.47, 1.33, 11.12], [4.77, 9.98, 6.04]], "N": [[4.57, 4.15, 6.48], [5.05, 8.38, 2.98], [1.56, 4.09, 4.71], [7.31, 4.52, 0.2], [3.96, 10.31, 1.48], [1.04, 4.53, 7.15], [0.47, 0.0, 5.17], [3.14, 6.51, 6.68], [4.25, 1.34, 0.57], [4.2, 1.77, 5.41], [10.41, 0.93, 1.13], [7.79, 9.33, 9.82], [8.51, 2.52, 0.3], [10.05, 3.67, 8.18], [5.05, 5.83, 1.63]], "O": [[2.81, 5.39, 0.49], [1.03, 7.14, 8.06], [8.86, 10.47, 7.6], [0.62, 10.34, 1.72], [3.07, 6.35, 2.68], [0.83, 2.33, 6.23], [3.58, 8.29, 0.89], [2.29, 9.93, 10.85], [3.27, 8.8, 8.22], [7.82, 3.2, 8.97], [7.14, 0.39, 8.68], [9.7, 10.13, 2.31], [2.64, 5.29, 9.14], [6.75, 8.17, 5.16], [4.71, 0.85, 2.89], [5.84, 2.42, 10.41], [1.79, 9.02, 6.05], [9.26, 7.64, 0.23], [0.65, 0.76, 10.18], [9.03, 1.53, 7.74], [8.05, 0.63, 1.7], [9.92, 8.19, 8.41], [0.18, 7.96, 1.77], [0.7, 4.33, 2.31], [7.32, 10.07, 3.48], [4.95, 6.06, 4.53], [3.13, 3.13, 10.6], [4.68, 10.75, 7.11], [5.4, 10.51, 4.9], [5.9, 6.58, 6.8], [6.69, 7.14, 11.13], [2.98, 10.77, 4.39], [4.32, 8.72, 5.89], [11.13, 5.8, 0.31], [4.99, 5.17, 10.36], [11.28, 3.22, 0.01], [9.44, 4.36, 1.65], [7.54, 8.15, 7.36], [5.15, 10.01, 9.52], [1.93, 1.76, 0.91], [0.68, 9.82, 8.73], [7.46, 9.3, 1.11], [2.85, 0.06, 8.84], [6.31, 0.22, 11.13], [1.14, 9.04, 3.62], [0.34, 8.01, 10.44]], "Si": [[10.95, 4.41, 1.05], [7.82, 8.28, 11.19], [3.97, 10.23, 8.48], [0.19, 8.28, 8.86], [4.65, 6.66, 3.1], [2.0, 5.83, 7.76], [4.21, 0.55, 4.39], [8.54, 9.02, 8.27], [8.11, 10.36, 2.13], [0.44, 1.67, 0.24], [1.56, 10.8, 9.68], [4.64, 5.74, 6.12], [3.43, 4.71, 10.41], [6.63, 10.62, 9.81], [6.05, 5.68, 0.23], [3.0, 8.19, 6.73], [1.56, 10.07, 4.81], [10.85, 7.38, 0.4], [7.3, 3.09, 10.48], [6.13, 9.17, 4.07]]}}, "density": {"method": "The volume that VASP's r²SCAN+rVV10 gave after the learned potential's quench.", "known_error": "It was 4% from the measured density (root mean square) in 45 oxide glasses and dense films.", "caution": "Some of these results are doubtful; see the notes after them.", "g_per_cm3": 1.98, "notes_on_the_results": {"caution": ["In this cell, 9.7% of the volume lies over 2.2 Å from any atom, where another cell of this glass has 1%. Such holes can put the density, the conductivity and the dielectric constants far under a dense film's."]}}, "thermal_conductivity": {"method": "Calculated by the harmonic theory of Allen and Feldman, in r²SCAN+rVV10 without spin, by our plane-wave PAW DFT code. That relaxed the cell's atoms again at its volume, to 0.003 eV/Å, and found its force constants by perturbation theory, at 500 eV and Γ. They were interpolated to 4×4×4 wavevectors, with the long-ranged forces of the Born charges. A mode's diffusivity sums its couplings to the others by the heat flux, and we gave that sum's delta function a Gaussian's standard deviation of 1.8 meV, which is four spacings of the lower half of the modes. The modes have Bose–Einstein statistics, and the structure is frozen at every temperature. Anharmonicity, the long free paths of sound waves, any electrons' heat and a film's interfaces are left out.", "known_error": "It usually reads low, and it failed its check on films. For about 55 bulk oxide glasses at room temperature, it gave a median 0.8 of the measured value, and 0.65 to 1.1 for eight in ten. About a quarter of those were measured as diffusivities, which we multiplied by our own heat capacities. For 19 oxide and nitride films the median was 0.8 too, but that range was 0.5 to 1.6, and it predicted the changes between one laboratory's films no better than assuming none. In–Zn and In–Ga–Zn oxides read 0.45 to 0.75, and no oxide of Hf or Zr could be checked. Other temperatures are nearly unchecked, and the cold values can be much lower still, as Si₃N₄'s was at 100 K.", "at_300_k_w_per_m_k": 0.746, "along_x_y_and_z_at_300_k_w_per_m_k": [0.713, 0.833, 0.693], "by_temperature_w_per_m_k": {"100 K": 0.349, "150 K": 0.495, "200 K": 0.603, "250 K": 0.684, "300 K": 0.746, "400 K": 0.834, "500 K": 0.892, "600 K": 0.931}}, "dielectric_response": {"method": "Perturbation theory in r²SCAN+rVV10 by our DFT code, on a shifted 2×2×2 mesh, with the ions' part from the harmonic modes at Γ. One soft mode can dominate that part in a cell.", "known_error": "These weren't themselves checked against measurements. In 356 oxide cells both constants were a median 2% above those of a method in VASP, whose static constant erred by about 25% against measured oxides. That one was 1.6 to 1.8 times too high for five of nine films with much La or Zr, and only 0.4 to 0.6 of the four highest measured constants, those of Nb₂O₅, SrTa₂O₆, LaLuO₃ and a bismuth borate.", "electronic_dielectric_constant": 2.33, "static_dielectric_constant": 3.95, "mean_born_charges_e": {"B": 2.02, "N": -1.91, "O": -1.65, "Si": 3.3}}, "notes_on_the_results": {"caution": ["In this cell, as last relaxed in r²SCAN+rVV10 by our DFT code, boron has only two neighbours within 2 Å at 4 of 19 sites. The learned potential's fast quench often leaves such atoms, which a real glass needn't have. In r²SCAN+rVV10, cells with them typically have a harmonic mode at 1,800 to 2,100 cm⁻¹, which cells without them lack."]}, "run_times": ["r²SCAN+rVV10 relaxation, perturbation theory with a field and Allen–Feldman sums in our DFT code (100 atoms): 781 s on 16 vCPUs (AMD EPYC)."]}